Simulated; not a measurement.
{"property": "core-level binding energies and their shifts (XPS)", "surface": "Ru(0001), with a quarter layer of O in hcp hollows (2×2)", "species": "CoCp2 (bis(cyclopentadienyl)cobalt), adsorbed whole. 1 of its C is bonded to 1 Ru of the surface; 1 of its H is bonded to 1 Ru of the surface.", "structure_from": "r²SCAN+rVV10 in our DFT code relaxed it, after a search with a learned potential. It's the lowest structure found in which the adsorbate stays whole, and its reactions, which may lead lower, weren't searched for. In that functional it lies at -1.65 eV from the clean slab and the free adsorbate.", "series": ["Core levels after adsorption of compounds of Co on Ru(0001), with a quarter layer of O in hcp hollows (2×2), changing the ligands", "Core levels after adsorption of the compounds MCp2 on Ru(0001), with a quarter layer of O in hcp hollows (2×2), changing the central atom M", "Core levels after adsorption of CoCp2 on metals with adsorbed O, changing the metal, with its usual cover of O", "Core levels after adsorption of CoCp2 on the metals, nitrides and oxides that meet in selective deposition, changing the surface", "Core levels after adsorption of CoCp2 on Ru(0001), changing how the surface is ended"], "slab": "The slab was cut from the bulk crystal, with 4 atomic layers. The lowest 2 are held at the bulk's places. Here its cell has 64 Ru, 4 O, Co, 10 C and 10 H in all, on 1.01 nm², which makes 0.99 of the added species per nm².", "definition": "A binding energy is the energy that takes one electron out of that atom's core shell, with the other electrons relaxed and the nuclei held, as in the main line of an X-ray photoelectron spectrum (XPS). It counts from the Fermi level. For a shift from a gas, the clean face's work function is added. A shift is this line less the other, so that a positive one is a higher binding energy. Its initial-state part is the change in the depth of the shell's Kohn–Sham level without a hole, and its final-state part is the rest, which is negative where the hole is better screened. Satellites, multiplets and vibrations are left out.", "method": "Plane-wave PAW DFT in VASP 6.6.1, in r²SCAN, RPBE and PBEsol, all on that one structure, with a cutoff of 450 eV, real-space projectors, Gaussian smearing of 0.15 eV, a shifted 3×3 mesh, and the Coulomb kernel cut off across the vacuum. The PAW files are Ru, O, Co, C and H. Each energy is the difference of two self-consistent total energies, with and without the hole (ΔSCF). The hole is spherical and has no spin, and the rest of the core is frozen. The runs have no spin. The electron goes to the Fermi level. Our own classical correction, for a charge and its mirror image with the calculated dipole, takes out the repulsion of the hole's periodic images. Charges are Bader's, from critic2, and count the hole's own. They're only a rough guide to a shift, since a hole makes its atom's basin swell, and the border between two atoms of one element moves easily. So a species' gain of Bader electrons overstates what the hole draws from the slab, most of all where its atom is bonded to the surface. A bond here is a distance within about 0.4 Å of the sum of two covalent radii.", "scale": "The calculation gives only differences, so each functional is made to match one measured line of each element, which no shift depends on: Co 2p3/2 at 778.06 eV from the Fermi level in CoTe₂ (as given by Shelke et al., 2025); C 1s at 290.84 eV in CH4 gas (as given by Wang and Chong, 2025); Ru 3d5/2 at 280 eV from the Fermi level in ruthenium (as given by the X-Ray Data Booklet).", "known_errors": "Our lab check was on faces of metals, clean and with atoms or small molecules. r²SCAN missed 19 measured shifts of the substrate's own top atoms by 0.07 eV on average, or 20% of their mean size (RPBE by 0.06 eV and PBEsol by 0.06 eV), and by 0.1 at most, and had the right sign in 15 of the 15 of 0.2 eV or more. It missed 34 binding energies by 0.20 eV on average, or 0.05% (RPBE by 0.26 eV and PBEsol by 0.27 eV), and by 0.7 at most. In a change of those from one species or surface to another it missed by 0.29 eV, or 23% of the changes' mean size. That met our own marks. It had no case like this one, with such a species on this sort of substrate, so these values' errors may be larger. A transition metal's own line in a compound is less sure: r²SCAN missed 6 measured shifts of Ti, Cr, Fe and Co between gases by 0.45 eV on average, or 18% (HSE06 by 0.30 eV). The scale of Co is set in a metallic crystal, and carries over to other materials less well. On such scales r²SCAN's binding energies of gases were off from measurements by -0.1 to +0.1 eV for Sn, -1.2 to -0.3 eV for Ti, -1.1 to -0.3 eV for Cr, +0.3 to +0.4 eV for Fe and +0.2 to +0.9 eV for Co (at most 0.3%), and no other element was tested. A distance between such a line and another element's has that error too, and shifts between like compounds should be surer. On the molecules by which we chose the PAW files, r²SCAN's shifts differed on average from those of all-electron PySCF, whose whole core relaxes, by 0.04 eV for Co (5%; 2 molecules; 0.17 eV in the final-state part alone), 0.05 eV for C (1%; 10 molecules; 0.03 eV in the final-state part alone) and 0.34 eV for Ru (5%; 3 molecules; 0.07 eV in the final-state part alone). In tests on Al, Cu or Ru, a line moved by 0.02 eV on average and 0.07 at most with the holes twice as far apart, at the same coverage (6 holes, in PBEsol); by 0.01 eV on average and 0.02 at most with a finer k-mesh (6 holes, in PBEsol); by 0.04 eV on average and 0.14 at most with a cutoff of 600 eV and exact projectors (6 holes, in r²SCAN). At the top of a tall species the holes' distance moved one by 0.11 eV. No thicker slab of a metal was tested. No shift of a surface species from a free molecule was checked against measurements, and such a one also has the error of the face's vacuum level. The lines are for this coverage, and include the field of the species in the other cells. In three PBEsol tests outside metals, a quarter of the coverage moved a line by 0.14 to 0.37 eV, or 14 to 27% of the species' change to the vacuum level. A line also depends on its structure: bonds 0.02 Å shorter moved one molecule's Hf 4f by 0.22 eV.", "substrate": {"about": "Its own lines are of a hole in a supercell of 96 atoms of the bulk crystal, at the slab's calculated lattice. The scales' crystals have lattices of their own, so even a pure metal's line can differ a little from the one that sets its scale.", "binding_energy_eV": {"Ru 3d5/2": {"r²SCAN": 279.99, "RPBE": 280.0, "PBEsol": 279.99}}, "clean_face's_work_function_eV": {"r²SCAN": 5.21, "RPBE": 5.02, "PBEsol": 5.3}, "work_function_with_the_species_in_r²SCAN_eV": 2.85}, "lines": [{"line": "Co 2p3/2", "atom": "Co1", "which_is": "Co in CoCp2, bonded to 10 C", "atoms_like_it_with_itself": 1, "bond_lengths_ang": {"C": "2.02 to 2.13"}, "height_over_the_clean_face's_outermost_heavy_atom_ang": 3.0, "binding_energy_eV": {"r²SCAN": 779.52, "RPBE": 779.47, "PBEsol": 779.48}, "shifts": [{"from": "free CoCp(CO)2's Co bonded to 7 C", "eV": {"r²SCAN": -1.74, "RPBE": -1.84, "PBEsol": -1.64}, "initial-state_part_in_r²SCAN_eV": 1.74, "final-state_part_in_r²SCAN_eV": -3.48}], "in_r²SCAN": {"bader_charge_without_and_with_the_hole_e": [0.71, 0.56], "species'_gain_of_bader_electrons_with_the_hole": 1.12, "correction_for_the_hole's_images_already_included_eV": -0.01}}, {"line": "C 1s", "atom": "C2", "which_is": "C in CoCp2, bonded to H, 2 C and Co, and to Ru of the surface", "atoms_like_it_with_itself": 1, "bond_lengths_ang": {"H": [1.19], "C": [1.44, 1.44], "Co": [2.13], "surface Ru": [2.22]}, "height_over_the_clean_face's_outermost_heavy_atom_ang": 1.1, "binding_energy_eV": {"r²SCAN": 284.94, "RPBE": 284.9, "PBEsol": 285.02}, "shifts": [{"from": "free CH4's C bonded to 4 H", "eV": {"r²SCAN": -0.69, "RPBE": -0.92, "PBEsol": -0.52}, "initial-state_part_in_r²SCAN_eV": 3.79, "final-state_part_in_r²SCAN_eV": -4.48}], "in_r²SCAN": {"bader_charge_without_and_with_the_hole_e": [-0.18, -1.15], "species'_gain_of_bader_electrons_with_the_hole": 0.92, "correction_for_the_hole's_images_already_included_eV": 0.0}}, {"line": "C 1s", "atom": "C3", "which_is": "C in CoCp2, bonded to H, 2 C and Co", "atoms_like_it_with_itself": 9, "bond_lengths_ang": {"H": [1.08], "C": [1.43, 1.43], "Co": [2.03]}, "height_over_the_clean_face's_outermost_heavy_atom_ang": 4.0, "doubt": "With a hole in every cell the work function is under 2 eV, so the species probably draws too many electrons. In one such test, putting the holes twice as far apart cut those by 30%, and the line by 0.11 eV.", "binding_energy_eV": {"r²SCAN": 285.39, "RPBE": 285.29, "PBEsol": 285.34}, "shifts": [{"from": "free CH4's C bonded to 4 H", "eV": {"r²SCAN": -0.24, "RPBE": -0.53, "PBEsol": -0.2}, "initial-state_part_in_r²SCAN_eV": 3.57, "final-state_part_in_r²SCAN_eV": -3.81}], "in_r²SCAN": {"bader_charge_without_and_with_the_hole_e": [-0.2, -1.25], "species'_gain_of_bader_electrons_with_the_hole": 0.89, "range_of_the_like_atoms'_initial-state_shifts_from_this_one_eV": [-0.21, 0.03], "correction_for_the_hole's_images_already_included_eV": -0.03}}, {"line": "Ru 3d5/2", "atom": "Ru4", "which_is": "surface Ru bonded to H and 9 Ru, and to C of the species", "atoms_like_it_with_itself": 1, "bond_lengths_ang": {"H": [1.82], "Ru": "2.61 to 2.73", "species C": [2.22]}, "height_over_the_clean_face's_outermost_heavy_atom_ang": -1.1, "binding_energy_eV": {"r²SCAN": 279.63, "RPBE": 279.66, "PBEsol": 279.67}, "shifts": [{"from": "the substrate's own line", "eV": {"r²SCAN": -0.36, "RPBE": -0.34, "PBEsol": -0.32}, "initial-state_part_in_r²SCAN_eV": -0.38, "final-state_part_in_r²SCAN_eV": 0.02}], "in_r²SCAN": {"bader_charge_without_and_with_the_hole_e": [0.03, -0.26], "correction_for_the_hole's_images_already_included_eV": 0.0}}], "agreement_of_the_functionals": {"shifts_whose_sign_they_agree_on": 4, "shifts_whose_sign_they_disagree_on": 0, "their_mean_span": "0.24 eV, or 32% of the shifts' mean size"}, "clean_face's_top_atoms'_binding_energies_in_r²SCAN_eV": ["Ru bonded to O and 9 Ru, 1.1 Å deep: 280.10", "Ru bonded to 9 Ru, 1.2 Å deep: 279.49", "Ru bonded to 12 Ru, 3.2 Å deep: 280.20"], "structure": {"about": "In Å, with z along the outward normal. The atoms with lines are numbered, and the rest of the species and the slab's nearest atoms follow.", "cell_ang": [[10.788, 0.0, 0.0], [-5.394, 9.343, 0.0], [0.0, 0.0, 24.0]], "atoms": ["Co1 0.00 0.00 0.00", "C2 -0.77 -0.45 -1.93", "C3 1.77 -0.32 0.95", "Ru4 -0.57 -0.33 -4.15", "C -1.64 0.37 -1.13", "C -2.00 -0.34 0.04", "C -1.28 -1.57 0.05", "C -0.48 -1.62 -1.13", "H -1.96 1.37 -1.40", "H -2.67 0.01 0.81", "H -1.31 -2.32 0.82", "H 0.23 -2.39 -1.38", "H 0.13 0.06 -2.51", "C 0.89 0.42 1.79", "C 1.99 0.43 -0.24", "C 1.23 1.63 -0.15", "C 0.54 1.62 1.10", "H 0.51 0.11 2.76", "H 2.17 -1.30 1.16", "H 2.56 0.11 -1.10", "H 1.12 2.37 -0.93", "H -0.15 2.38 1.45", "O 2.15 -1.88 -2.98", "O -0.55 2.79 -2.98", "Ru -0.56 -1.91 -6.22", "Ru -1.92 0.46 -6.23", "Ru 2.16 -0.24 -4.15", "Ru 0.88 1.98 -4.14", "Ru 0.83 0.47 -6.25", "Ru -1.83 -2.72 -4.13", "Ru -3.27 -0.24 -4.13", "Ru -1.98 1.98 -4.16", "Ru 0.73 -2.72 -4.16", "O -3.26 -1.90 -3.00"]}, "run_times": ["the ground state of a slab in VASP, in PBEsol and then RPBE and then r²SCAN (89 atoms): 2,551 s on 16 vCPUs (AMD EPYC).", "a core hole of a slab in VASP, in PBEsol and then RPBE and then r²SCAN, 4 runs (89 atoms): 1,592 to 3,656 s each on 16 vCPUs (AMD EPYC)."]}